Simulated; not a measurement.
{"series": "H, at the vacancy that O143 leaves in a stack of SiO₂ on relaxed Si₀.₇₅Ge₀.₂₅(001), and in stacks of the same bonding, by the channel's share of Ge", "what_changes": "the channel's share of Ge", "about": "These values are gathered from the members' own records, and the series may have further members that aren't given here. A pair of members is compared in the methods that have both. The methods disagree on it if two put it in opposite orders, each by more than any stated margin, and it's otherwise too close to tell if one is within that margin. Signs are counted likewise. A percentage is null where the mean size is within the margin. Agreement between methods doesn't show that they're right.", "quantities": [{"quantity": "the binding energy against the free atoms or radicals, in eV, with the Fermi level at mid-gap in the material that each member names", "methods_and_checks": [{"for": ["50%: a vacancy of O, with Si₀.₅Ge₀.₅"], "about": "Plane-wave PAW DFT, with waves that fade out about a cutoff of 510 eV and end at 561, the one k-point (¼, ¼, ¼) and 0.01 eV of Gaussian smearing. The meta-GGA r²SCAN and the screened hybrid HSE06 each relaxed all the atoms, at a fixed lattice. The learned potential PET-MAD proposed the forms. Each defect is in its lowest held charge, and a group such as OH is whole unless a note says otherwise. A layer's band edges are calculated apart, in the same functional on a k-mesh, and lined up by the potential at its inner atoms. They are the bulk material's, and lack a thin layer's confinement, though a monolayer's are those of the lone sheet. A crystal's have r²SCAN's shift from spin–orbit coupling, which nothing else has, and a glass's lie in the tails of its bands. Against 10 measured activation energies of H₂'s reaction with dangling bonds and of the H's loss, with zero-point terms, HSE06 was 0.35 eV off on average (16% of their size). That missed our marks, but beat predicting no change between like cases. The others' mean misses were: HISS 0.36 eV (17%), r²SCAN 0.39 eV (18%). At the Si and Ge of a channel, its barriers counted from H₂ in the gas were on average 0.33 eV too low (21%), and its energies to free an H atom 0.48 eV too high (18%). Some of the measured barriers count from H₂ dissolved in the oxide, which could move that first error by 0.1 eV (6%) either way. Those are all in Si, SiGe, SiC or SiO₂, and no other material's, passivant's or step's energy was checked. r²SCAN's anharmonic X–H stretches were on average 2.6% from 12 measured ones, some of them on free surfaces. That failed our check, as it did no better between like cases than predicting no change. Against 10 measured levels of dangling bonds at Si and SiC under SiO₂, HSE06 was 0.58 eV off on average (28% of the gap). That failed our check, as it did no better between like cases than predicting no change. On Si its +1/0 levels were on average 0.31 eV too low (28%), and its 0/−1 levels 0.13 eV too high (12%). On SiC those of a C adatom over a second-layer C, which may not be the measured centre, were 2.01 eV too high (62%). Against 46 measured levels of main-group defects in bulk crystals, placed in the middle of such stacks' channels, HSE06 gave a value for 43, and was 0.13 eV off on average (7% of the gap). That missed our marks, but beat predicting no change between like cases. Against 24 measured levels of transition metals placed likewise, HSE06 was 0.18 eV off on average (13% of the gap). That passed our check. Against 9 measured levels in insulators, which are less surely assigned, HSE06 gave a value for 7, and was 0.54 eV off on average (8% of the insulator's calculated gap), mostly too low. That missed our marks, but beat predicting no change between like cases. Against 36 measured valence offsets at insulators, HSE06 was 0.73 eV off on average (36% of their size), mostly too low. That missed our marks, but beat predicting no change between like cases. HSE06's isotropic hyperfine couplings were a median of 22% from 9 measured ones. That missed our marks, but beat predicting no change between like cases. For SiO₂ on relaxed Si₀.₅Ge₀.₅(001), the HSE06 barrier for electrons from Si₀.₅Ge₀.₅ into amorphous SiO₂, as a mean over its interfaces, is 0.82 eV (27%) under one laboratory's measurement. "}, {"for": ["75%: a vacancy of O, with Si₀.₂₅Ge₀.₇₅"], "about": "Plane-wave PAW DFT, with waves that fade out about a cutoff of 510 eV and end at 561, the one k-point (¼, ¼, ¼) and 0.01 eV of Gaussian smearing. The meta-GGA r²SCAN and the screened hybrid HSE06 each relaxed all the atoms, at a fixed lattice. The learned potential PET-MAD proposed the forms. Each defect is in its lowest held charge, and a group such as OH is whole unless a note says otherwise. A layer's band edges are calculated apart, in the same functional on a k-mesh, and lined up by the potential at its inner atoms. They are the bulk material's, and lack a thin layer's confinement, though a monolayer's are those of the lone sheet. A crystal's have r²SCAN's shift from spin–orbit coupling, which nothing else has, and a glass's lie in the tails of its bands. Against 10 measured activation energies of H₂'s reaction with dangling bonds and of the H's loss, with zero-point terms, HSE06 was 0.35 eV off on average (16% of their size). That missed our marks, but beat predicting no change between like cases. The others' mean misses were: HISS 0.36 eV (17%), r²SCAN 0.39 eV (18%). At the Si and Ge of a channel, its barriers counted from H₂ in the gas were on average 0.33 eV too low (21%), and its energies to free an H atom 0.48 eV too high (18%). Some of the measured barriers count from H₂ dissolved in the oxide, which could move that first error by 0.1 eV (6%) either way. Those are all in Si, SiGe, SiC or SiO₂, and no other material's, passivant's or step's energy was checked. r²SCAN's anharmonic X–H stretches were on average 2.6% from 12 measured ones, some of them on free surfaces. That failed our check, as it did no better between like cases than predicting no change. Against 10 measured levels of dangling bonds at Si and SiC under SiO₂, HSE06 was 0.58 eV off on average (28% of the gap). That failed our check, as it did no better between like cases than predicting no change. On Si its +1/0 levels were on average 0.31 eV too low (28%), and its 0/−1 levels 0.13 eV too high (12%). On SiC those of a C adatom over a second-layer C, which may not be the measured centre, were 2.01 eV too high (62%). Against 46 measured levels of main-group defects in bulk crystals, placed in the middle of such stacks' channels, HSE06 gave a value for 43, and was 0.13 eV off on average (7% of the gap). That missed our marks, but beat predicting no change between like cases. Against 24 measured levels of transition metals placed likewise, HSE06 was 0.18 eV off on average (13% of the gap). That passed our check. Against 9 measured levels in insulators, which are less surely assigned, HSE06 gave a value for 7, and was 0.54 eV off on average (8% of the insulator's calculated gap), mostly too low. That missed our marks, but beat predicting no change between like cases. Against 36 measured valence offsets at insulators, HSE06 was 0.73 eV off on average (36% of their size), mostly too low. That missed our marks, but beat predicting no change between like cases. HSE06's isotropic hyperfine couplings were a median of 22% from 9 measured ones. That missed our marks, but beat predicting no change between like cases. For SiO₂ on relaxed Si₀.₂₅Ge₀.₇₅(001), the HSE06 barrier for electrons from Si₀.₂₅Ge₀.₇₅ into amorphous SiO₂, as a mean over its interfaces, is 0.81 eV (26%) under one laboratory's measurement. On SiO₂ on relaxed Si₀.₂₅Ge₀.₇₅(001): The alloy's order has two planes of pure Ge and two of half Ge in turn, which a trend with depth will follow."}], "members": [{"member": "50%: a vacancy of O, with Si₀.₅Ge₀.₅", "note": "At mid-gap HSE06 has the charge 0 when bare, and −1 with the passivant.", "HSE06": 1.31, "HISS": 1.16, "r²SCAN": 1.52}, {"member": "75%: a vacancy of O, with Si₀.₂₅Ge₀.₇₅", "note": "At mid-gap HSE06 has the charge 0 when bare, and −1 with the passivant. With the passivant: In charge 0 the atoms ended in different forms in HSE06 and r²SCAN, so part of their difference is one of structure.", "HSE06": 1.34, "HISS": 1.2, "r²SCAN": 1.53}], "agreement": {"margin": 0.05, "all methods": {"on_each_member's_sign": {"agree": 2, "disagree": 0}, "on_each_pair's_order": {"agree": 0, "disagree": 0, "too_close_to_tell": 1}}, "HISS against HSE06": {"on_each_member's_sign": {"agree": 2, "disagree": 0}, "on_each_pair's_order": {"agree": 0, "disagree": 0, "too_close_to_tell": 1}, "mean_difference": -0.145, "mean_absolute_difference_as_percent_of_the_mean_size": 10.9, "mean_absolute_difference_in_changes_between_members_as_percent_of_their_mean_size": null}, "r²SCAN against HSE06": {"on_each_member's_sign": {"agree": 2, "disagree": 0}, "on_each_pair's_order": {"agree": 0, "disagree": 0, "too_close_to_tell": 1}, "mean_difference": 0.2, "mean_absolute_difference_as_percent_of_the_mean_size": 15.1, "mean_absolute_difference_in_changes_between_members_as_percent_of_their_mean_size": null}}}, {"quantity": "the energy that passivation takes up, in eV, with atoms exchanged with their elements and the Fermi level at mid-gap in the material that each member names", "methods_and_checks": [{"for": ["50%: a vacancy of O, with Si₀.₅Ge₀.₅"], "about": "Plane-wave PAW DFT, with waves that fade out about a cutoff of 510 eV and end at 561, the one k-point (¼, ¼, ¼) and 0.01 eV of Gaussian smearing. The meta-GGA r²SCAN and the screened hybrid HSE06 each relaxed all the atoms, at a fixed lattice. The learned potential PET-MAD proposed the forms. Each defect is in its lowest held charge, and a group such as OH is whole unless a note says otherwise. A layer's band edges are calculated apart, in the same functional on a k-mesh, and lined up by the potential at its inner atoms. They are the bulk material's, and lack a thin layer's confinement, though a monolayer's are those of the lone sheet. A crystal's have r²SCAN's shift from spin–orbit coupling, which nothing else has, and a glass's lie in the tails of its bands. Against 10 measured activation energies of H₂'s reaction with dangling bonds and of the H's loss, with zero-point terms, HSE06 was 0.35 eV off on average (16% of their size). That missed our marks, but beat predicting no change between like cases. The others' mean misses were: HISS 0.36 eV (17%), r²SCAN 0.39 eV (18%). At the Si and Ge of a channel, its barriers counted from H₂ in the gas were on average 0.33 eV too low (21%), and its energies to free an H atom 0.48 eV too high (18%). Some of the measured barriers count from H₂ dissolved in the oxide, which could move that first error by 0.1 eV (6%) either way. Those are all in Si, SiGe, SiC or SiO₂, and no other material's, passivant's or step's energy was checked. r²SCAN's anharmonic X–H stretches were on average 2.6% from 12 measured ones, some of them on free surfaces. That failed our check, as it did no better between like cases than predicting no change. Against 10 measured levels of dangling bonds at Si and SiC under SiO₂, HSE06 was 0.58 eV off on average (28% of the gap). That failed our check, as it did no better between like cases than predicting no change. On Si its +1/0 levels were on average 0.31 eV too low (28%), and its 0/−1 levels 0.13 eV too high (12%). On SiC those of a C adatom over a second-layer C, which may not be the measured centre, were 2.01 eV too high (62%). Against 46 measured levels of main-group defects in bulk crystals, placed in the middle of such stacks' channels, HSE06 gave a value for 43, and was 0.13 eV off on average (7% of the gap). That missed our marks, but beat predicting no change between like cases. Against 24 measured levels of transition metals placed likewise, HSE06 was 0.18 eV off on average (13% of the gap). That passed our check. Against 9 measured levels in insulators, which are less surely assigned, HSE06 gave a value for 7, and was 0.54 eV off on average (8% of the insulator's calculated gap), mostly too low. That missed our marks, but beat predicting no change between like cases. Against 36 measured valence offsets at insulators, HSE06 was 0.73 eV off on average (36% of their size), mostly too low. That missed our marks, but beat predicting no change between like cases. HSE06's isotropic hyperfine couplings were a median of 22% from 9 measured ones. That missed our marks, but beat predicting no change between like cases. For SiO₂ on relaxed Si₀.₅Ge₀.₅(001), the HSE06 barrier for electrons from Si₀.₅Ge₀.₅ into amorphous SiO₂, as a mean over its interfaces, is 0.82 eV (27%) under one laboratory's measurement. "}, {"for": ["75%: a vacancy of O, with Si₀.₂₅Ge₀.₇₅"], "about": "Plane-wave PAW DFT, with waves that fade out about a cutoff of 510 eV and end at 561, the one k-point (¼, ¼, ¼) and 0.01 eV of Gaussian smearing. The meta-GGA r²SCAN and the screened hybrid HSE06 each relaxed all the atoms, at a fixed lattice. The learned potential PET-MAD proposed the forms. Each defect is in its lowest held charge, and a group such as OH is whole unless a note says otherwise. A layer's band edges are calculated apart, in the same functional on a k-mesh, and lined up by the potential at its inner atoms. They are the bulk material's, and lack a thin layer's confinement, though a monolayer's are those of the lone sheet. A crystal's have r²SCAN's shift from spin–orbit coupling, which nothing else has, and a glass's lie in the tails of its bands. Against 10 measured activation energies of H₂'s reaction with dangling bonds and of the H's loss, with zero-point terms, HSE06 was 0.35 eV off on average (16% of their size). That missed our marks, but beat predicting no change between like cases. The others' mean misses were: HISS 0.36 eV (17%), r²SCAN 0.39 eV (18%). At the Si and Ge of a channel, its barriers counted from H₂ in the gas were on average 0.33 eV too low (21%), and its energies to free an H atom 0.48 eV too high (18%). Some of the measured barriers count from H₂ dissolved in the oxide, which could move that first error by 0.1 eV (6%) either way. Those are all in Si, SiGe, SiC or SiO₂, and no other material's, passivant's or step's energy was checked. r²SCAN's anharmonic X–H stretches were on average 2.6% from 12 measured ones, some of them on free surfaces. That failed our check, as it did no better between like cases than predicting no change. Against 10 measured levels of dangling bonds at Si and SiC under SiO₂, HSE06 was 0.58 eV off on average (28% of the gap). That failed our check, as it did no better between like cases than predicting no change. On Si its +1/0 levels were on average 0.31 eV too low (28%), and its 0/−1 levels 0.13 eV too high (12%). On SiC those of a C adatom over a second-layer C, which may not be the measured centre, were 2.01 eV too high (62%). Against 46 measured levels of main-group defects in bulk crystals, placed in the middle of such stacks' channels, HSE06 gave a value for 43, and was 0.13 eV off on average (7% of the gap). That missed our marks, but beat predicting no change between like cases. Against 24 measured levels of transition metals placed likewise, HSE06 was 0.18 eV off on average (13% of the gap). That passed our check. Against 9 measured levels in insulators, which are less surely assigned, HSE06 gave a value for 7, and was 0.54 eV off on average (8% of the insulator's calculated gap), mostly too low. That missed our marks, but beat predicting no change between like cases. Against 36 measured valence offsets at insulators, HSE06 was 0.73 eV off on average (36% of their size), mostly too low. That missed our marks, but beat predicting no change between like cases. HSE06's isotropic hyperfine couplings were a median of 22% from 9 measured ones. That missed our marks, but beat predicting no change between like cases. For SiO₂ on relaxed Si₀.₂₅Ge₀.₇₅(001), the HSE06 barrier for electrons from Si₀.₂₅Ge₀.₇₅ into amorphous SiO₂, as a mean over its interfaces, is 0.81 eV (26%) under one laboratory's measurement. On SiO₂ on relaxed Si₀.₂₅Ge₀.₇₅(001): The alloy's order has two planes of pure Ge and two of half Ge in turn, which a trend with depth will follow."}], "members": [{"member": "50%: a vacancy of O, with Si₀.₅Ge₀.₅", "note": "At mid-gap HSE06 has the charge 0 when bare, and −1 with the passivant.", "HSE06": 0.96, "HISS": 1.1, "r²SCAN": 0.81}, {"member": "75%: a vacancy of O, with Si₀.₂₅Ge₀.₇₅", "note": "At mid-gap HSE06 has the charge 0 when bare, and −1 with the passivant. With the passivant: In charge 0 the atoms ended in different forms in HSE06 and r²SCAN, so part of their difference is one of structure.", "HSE06": 0.93, "HISS": 1.06, "r²SCAN": 0.8}], "agreement": {"margin": 0.05, "all methods": {"on_each_member's_sign": {"agree": 2, "disagree": 0}, "on_each_pair's_order": {"agree": 0, "disagree": 0, "too_close_to_tell": 1}}, "HISS against HSE06": {"on_each_member's_sign": {"agree": 2, "disagree": 0}, "on_each_pair's_order": {"agree": 0, "disagree": 0, "too_close_to_tell": 1}, "mean_difference": 0.135, "mean_absolute_difference_as_percent_of_the_mean_size": 14.3, "mean_absolute_difference_in_changes_between_members_as_percent_of_their_mean_size": null}, "r²SCAN against HSE06": {"on_each_member's_sign": {"agree": 2, "disagree": 0}, "on_each_pair's_order": {"agree": 0, "disagree": 0, "too_close_to_tell": 1}, "mean_difference": -0.14, "mean_absolute_difference_as_percent_of_the_mean_size": 14.8, "mean_absolute_difference_in_changes_between_members_as_percent_of_their_mean_size": null}}}, {"quantity": "the level +1/0 with the passivant, in eV over the valence edge of the material that each member names", "methods_and_checks": [{"for": ["50%: a vacancy of O, with Si₀.₅Ge₀.₅"], "about": "Plane-wave PAW DFT, with waves that fade out about a cutoff of 510 eV and end at 561, the one k-point (¼, ¼, ¼) and 0.01 eV of Gaussian smearing. The meta-GGA r²SCAN and the screened hybrid HSE06 each relaxed all the atoms, at a fixed lattice. The learned potential PET-MAD proposed the forms. Each defect is in its lowest held charge, and a group such as OH is whole unless a note says otherwise. A layer's band edges are calculated apart, in the same functional on a k-mesh, and lined up by the potential at its inner atoms. They are the bulk material's, and lack a thin layer's confinement, though a monolayer's are those of the lone sheet. A crystal's have r²SCAN's shift from spin–orbit coupling, which nothing else has, and a glass's lie in the tails of its bands. Against 10 measured activation energies of H₂'s reaction with dangling bonds and of the H's loss, with zero-point terms, HSE06 was 0.35 eV off on average (16% of their size). That missed our marks, but beat predicting no change between like cases. The others' mean misses were: HISS 0.36 eV (17%), r²SCAN 0.39 eV (18%). At the Si and Ge of a channel, its barriers counted from H₂ in the gas were on average 0.33 eV too low (21%), and its energies to free an H atom 0.48 eV too high (18%). Some of the measured barriers count from H₂ dissolved in the oxide, which could move that first error by 0.1 eV (6%) either way. Those are all in Si, SiGe, SiC or SiO₂, and no other material's, passivant's or step's energy was checked. r²SCAN's anharmonic X–H stretches were on average 2.6% from 12 measured ones, some of them on free surfaces. That failed our check, as it did no better between like cases than predicting no change. Against 10 measured levels of dangling bonds at Si and SiC under SiO₂, HSE06 was 0.58 eV off on average (28% of the gap). That failed our check, as it did no better between like cases than predicting no change. On Si its +1/0 levels were on average 0.31 eV too low (28%), and its 0/−1 levels 0.13 eV too high (12%). On SiC those of a C adatom over a second-layer C, which may not be the measured centre, were 2.01 eV too high (62%). Against 46 measured levels of main-group defects in bulk crystals, placed in the middle of such stacks' channels, HSE06 gave a value for 43, and was 0.13 eV off on average (7% of the gap). That missed our marks, but beat predicting no change between like cases. Against 24 measured levels of transition metals placed likewise, HSE06 was 0.18 eV off on average (13% of the gap). That passed our check. Against 9 measured levels in insulators, which are less surely assigned, HSE06 gave a value for 7, and was 0.54 eV off on average (8% of the insulator's calculated gap), mostly too low. That missed our marks, but beat predicting no change between like cases. Against 36 measured valence offsets at insulators, HSE06 was 0.73 eV off on average (36% of their size), mostly too low. That missed our marks, but beat predicting no change between like cases. HSE06's isotropic hyperfine couplings were a median of 22% from 9 measured ones. That missed our marks, but beat predicting no change between like cases. For SiO₂ on relaxed Si₀.₅Ge₀.₅(001), the HSE06 barrier for electrons from Si₀.₅Ge₀.₅ into amorphous SiO₂, as a mean over its interfaces, is 0.82 eV (27%) under one laboratory's measurement. "}, {"for": ["75%: a vacancy of O, with Si₀.₂₅Ge₀.₇₅"], "about": "Plane-wave PAW DFT, with waves that fade out about a cutoff of 510 eV and end at 561, the one k-point (¼, ¼, ¼) and 0.01 eV of Gaussian smearing. The meta-GGA r²SCAN and the screened hybrid HSE06 each relaxed all the atoms, at a fixed lattice. The learned potential PET-MAD proposed the forms. Each defect is in its lowest held charge, and a group such as OH is whole unless a note says otherwise. A layer's band edges are calculated apart, in the same functional on a k-mesh, and lined up by the potential at its inner atoms. They are the bulk material's, and lack a thin layer's confinement, though a monolayer's are those of the lone sheet. A crystal's have r²SCAN's shift from spin–orbit coupling, which nothing else has, and a glass's lie in the tails of its bands. Against 10 measured activation energies of H₂'s reaction with dangling bonds and of the H's loss, with zero-point terms, HSE06 was 0.35 eV off on average (16% of their size). That missed our marks, but beat predicting no change between like cases. The others' mean misses were: HISS 0.36 eV (17%), r²SCAN 0.39 eV (18%). At the Si and Ge of a channel, its barriers counted from H₂ in the gas were on average 0.33 eV too low (21%), and its energies to free an H atom 0.48 eV too high (18%). Some of the measured barriers count from H₂ dissolved in the oxide, which could move that first error by 0.1 eV (6%) either way. Those are all in Si, SiGe, SiC or SiO₂, and no other material's, passivant's or step's energy was checked. r²SCAN's anharmonic X–H stretches were on average 2.6% from 12 measured ones, some of them on free surfaces. That failed our check, as it did no better between like cases than predicting no change. Against 10 measured levels of dangling bonds at Si and SiC under SiO₂, HSE06 was 0.58 eV off on average (28% of the gap). That failed our check, as it did no better between like cases than predicting no change. On Si its +1/0 levels were on average 0.31 eV too low (28%), and its 0/−1 levels 0.13 eV too high (12%). On SiC those of a C adatom over a second-layer C, which may not be the measured centre, were 2.01 eV too high (62%). Against 46 measured levels of main-group defects in bulk crystals, placed in the middle of such stacks' channels, HSE06 gave a value for 43, and was 0.13 eV off on average (7% of the gap). That missed our marks, but beat predicting no change between like cases. Against 24 measured levels of transition metals placed likewise, HSE06 was 0.18 eV off on average (13% of the gap). That passed our check. Against 9 measured levels in insulators, which are less surely assigned, HSE06 gave a value for 7, and was 0.54 eV off on average (8% of the insulator's calculated gap), mostly too low. That missed our marks, but beat predicting no change between like cases. Against 36 measured valence offsets at insulators, HSE06 was 0.73 eV off on average (36% of their size), mostly too low. That missed our marks, but beat predicting no change between like cases. HSE06's isotropic hyperfine couplings were a median of 22% from 9 measured ones. That missed our marks, but beat predicting no change between like cases. For SiO₂ on relaxed Si₀.₂₅Ge₀.₇₅(001), the HSE06 barrier for electrons from Si₀.₂₅Ge₀.₇₅ into amorphous SiO₂, as a mean over its interfaces, is 0.81 eV (26%) under one laboratory's measurement. On SiO₂ on relaxed Si₀.₂₅Ge₀.₇₅(001): The alloy's order has two planes of pure Ge and two of half Ge in turn, which a trend with depth will follow."}], "members": [{"member": "50%: a vacancy of O, with Si₀.₅Ge₀.₅", "note": "In HSE06 these two charges are never the lowest together.", "HSE06": 0.58, "HISS": 0.72, "TASK": 0.38, "r²SCAN": 0.36}, {"member": "75%: a vacancy of O, with Si₀.₂₅Ge₀.₇₅", "note": "In HSE06 these two charges are never the lowest together. With the passivant: In charge 0 the atoms ended in different forms in HSE06 and r²SCAN, so part of their difference is one of structure.", "HSE06": 0.53, "HISS": 0.64, "TASK": 0.37, "r²SCAN": 0.32}], "agreement": {"margin": 0.05, "HISS against HSE06": {"on_each_member's_sign": {"agree": 2, "disagree": 0}, "on_each_pair's_order": {"agree": 0, "disagree": 0, "too_close_to_tell": 1}, "mean_difference": 0.125, "mean_absolute_difference_as_percent_of_the_mean_size": 22.5, "mean_absolute_difference_in_changes_between_members_as_percent_of_their_mean_size": null}, "TASK against HSE06": {"on_each_member's_sign": {"agree": 2, "disagree": 0}, "on_each_pair's_order": {"agree": 0, "disagree": 0, "too_close_to_tell": 1}, "mean_difference": -0.18, "mean_absolute_difference_as_percent_of_the_mean_size": 32.4, "mean_absolute_difference_in_changes_between_members_as_percent_of_their_mean_size": null}, "r²SCAN against HSE06": {"on_each_member's_sign": {"agree": 2, "disagree": 0}, "on_each_pair's_order": {"agree": 0, "disagree": 0, "too_close_to_tell": 1}, "mean_difference": -0.215, "mean_absolute_difference_as_percent_of_the_mean_size": 38.7, "mean_absolute_difference_in_changes_between_members_as_percent_of_their_mean_size": null}}}, {"quantity": "the level +1/−1 with the passivant, in eV over the valence edge of the material that each member names", "methods_and_checks": [{"for": ["50%: a vacancy of O, with Si₀.₅Ge₀.₅"], "about": "Plane-wave PAW DFT, with waves that fade out about a cutoff of 510 eV and end at 561, the one k-point (¼, ¼, ¼) and 0.01 eV of Gaussian smearing. The meta-GGA r²SCAN and the screened hybrid HSE06 each relaxed all the atoms, at a fixed lattice. The learned potential PET-MAD proposed the forms. Each defect is in its lowest held charge, and a group such as OH is whole unless a note says otherwise. A layer's band edges are calculated apart, in the same functional on a k-mesh, and lined up by the potential at its inner atoms. They are the bulk material's, and lack a thin layer's confinement, though a monolayer's are those of the lone sheet. A crystal's have r²SCAN's shift from spin–orbit coupling, which nothing else has, and a glass's lie in the tails of its bands. Against 10 measured activation energies of H₂'s reaction with dangling bonds and of the H's loss, with zero-point terms, HSE06 was 0.35 eV off on average (16% of their size). That missed our marks, but beat predicting no change between like cases. The others' mean misses were: HISS 0.36 eV (17%), r²SCAN 0.39 eV (18%). At the Si and Ge of a channel, its barriers counted from H₂ in the gas were on average 0.33 eV too low (21%), and its energies to free an H atom 0.48 eV too high (18%). Some of the measured barriers count from H₂ dissolved in the oxide, which could move that first error by 0.1 eV (6%) either way. Those are all in Si, SiGe, SiC or SiO₂, and no other material's, passivant's or step's energy was checked. r²SCAN's anharmonic X–H stretches were on average 2.6% from 12 measured ones, some of them on free surfaces. That failed our check, as it did no better between like cases than predicting no change. Against 10 measured levels of dangling bonds at Si and SiC under SiO₂, HSE06 was 0.58 eV off on average (28% of the gap). That failed our check, as it did no better between like cases than predicting no change. On Si its +1/0 levels were on average 0.31 eV too low (28%), and its 0/−1 levels 0.13 eV too high (12%). On SiC those of a C adatom over a second-layer C, which may not be the measured centre, were 2.01 eV too high (62%). Against 46 measured levels of main-group defects in bulk crystals, placed in the middle of such stacks' channels, HSE06 gave a value for 43, and was 0.13 eV off on average (7% of the gap). That missed our marks, but beat predicting no change between like cases. Against 24 measured levels of transition metals placed likewise, HSE06 was 0.18 eV off on average (13% of the gap). That passed our check. Against 9 measured levels in insulators, which are less surely assigned, HSE06 gave a value for 7, and was 0.54 eV off on average (8% of the insulator's calculated gap), mostly too low. That missed our marks, but beat predicting no change between like cases. Against 36 measured valence offsets at insulators, HSE06 was 0.73 eV off on average (36% of their size), mostly too low. That missed our marks, but beat predicting no change between like cases. HSE06's isotropic hyperfine couplings were a median of 22% from 9 measured ones. That missed our marks, but beat predicting no change between like cases. For SiO₂ on relaxed Si₀.₅Ge₀.₅(001), the HSE06 barrier for electrons from Si₀.₅Ge₀.₅ into amorphous SiO₂, as a mean over its interfaces, is 0.82 eV (27%) under one laboratory's measurement. "}, {"for": ["75%: a vacancy of O, with Si₀.₂₅Ge₀.₇₅"], "about": "Plane-wave PAW DFT, with waves that fade out about a cutoff of 510 eV and end at 561, the one k-point (¼, ¼, ¼) and 0.01 eV of Gaussian smearing. The meta-GGA r²SCAN and the screened hybrid HSE06 each relaxed all the atoms, at a fixed lattice. The learned potential PET-MAD proposed the forms. Each defect is in its lowest held charge, and a group such as OH is whole unless a note says otherwise. A layer's band edges are calculated apart, in the same functional on a k-mesh, and lined up by the potential at its inner atoms. They are the bulk material's, and lack a thin layer's confinement, though a monolayer's are those of the lone sheet. A crystal's have r²SCAN's shift from spin–orbit coupling, which nothing else has, and a glass's lie in the tails of its bands. Against 10 measured activation energies of H₂'s reaction with dangling bonds and of the H's loss, with zero-point terms, HSE06 was 0.35 eV off on average (16% of their size). That missed our marks, but beat predicting no change between like cases. The others' mean misses were: HISS 0.36 eV (17%), r²SCAN 0.39 eV (18%). At the Si and Ge of a channel, its barriers counted from H₂ in the gas were on average 0.33 eV too low (21%), and its energies to free an H atom 0.48 eV too high (18%). Some of the measured barriers count from H₂ dissolved in the oxide, which could move that first error by 0.1 eV (6%) either way. Those are all in Si, SiGe, SiC or SiO₂, and no other material's, passivant's or step's energy was checked. r²SCAN's anharmonic X–H stretches were on average 2.6% from 12 measured ones, some of them on free surfaces. That failed our check, as it did no better between like cases than predicting no change. Against 10 measured levels of dangling bonds at Si and SiC under SiO₂, HSE06 was 0.58 eV off on average (28% of the gap). That failed our check, as it did no better between like cases than predicting no change. On Si its +1/0 levels were on average 0.31 eV too low (28%), and its 0/−1 levels 0.13 eV too high (12%). On SiC those of a C adatom over a second-layer C, which may not be the measured centre, were 2.01 eV too high (62%). Against 46 measured levels of main-group defects in bulk crystals, placed in the middle of such stacks' channels, HSE06 gave a value for 43, and was 0.13 eV off on average (7% of the gap). That missed our marks, but beat predicting no change between like cases. Against 24 measured levels of transition metals placed likewise, HSE06 was 0.18 eV off on average (13% of the gap). That passed our check. Against 9 measured levels in insulators, which are less surely assigned, HSE06 gave a value for 7, and was 0.54 eV off on average (8% of the insulator's calculated gap), mostly too low. That missed our marks, but beat predicting no change between like cases. Against 36 measured valence offsets at insulators, HSE06 was 0.73 eV off on average (36% of their size), mostly too low. That missed our marks, but beat predicting no change between like cases. HSE06's isotropic hyperfine couplings were a median of 22% from 9 measured ones. That missed our marks, but beat predicting no change between like cases. For SiO₂ on relaxed Si₀.₂₅Ge₀.₇₅(001), the HSE06 barrier for electrons from Si₀.₂₅Ge₀.₇₅ into amorphous SiO₂, as a mean over its interfaces, is 0.81 eV (26%) under one laboratory's measurement. On SiO₂ on relaxed Si₀.₂₅Ge₀.₇₅(001): The alloy's order has two planes of pure Ge and two of half Ge in turn, which a trend with depth will follow."}], "members": [{"member": "50%: a vacancy of O, with Si₀.₅Ge₀.₅", "HSE06": 0.38, "HISS": 0.6, "TASK": 0.15, "r²SCAN": 0.15}, {"member": "75%: a vacancy of O, with Si₀.₂₅Ge₀.₇₅", "note": "With the passivant: In charge 0 the atoms ended in different forms in HSE06 and r²SCAN, so part of their difference is one of structure.", "HSE06": 0.32, "HISS": 0.53, "TASK": 0.13, "r²SCAN": 0.1}], "agreement": {"margin": 0.05, "HISS against HSE06": {"on_each_member's_sign": {"agree": 2, "disagree": 0}, "on_each_pair's_order": {"agree": 1, "disagree": 0}, "mean_difference": 0.215, "mean_absolute_difference_as_percent_of_the_mean_size": 61.4, "mean_absolute_difference_in_changes_between_members_as_percent_of_their_mean_size": 16.7}, "TASK against HSE06": {"on_each_member's_sign": {"agree": 2, "disagree": 0}, "on_each_pair's_order": {"agree": 0, "disagree": 0, "too_close_to_tell": 1}, "mean_difference": -0.21, "mean_absolute_difference_as_percent_of_the_mean_size": 60.0, "mean_absolute_difference_in_changes_between_members_as_percent_of_their_mean_size": 66.7}, "r²SCAN against HSE06": {"on_each_member's_sign": {"agree": 2, "disagree": 0}, "on_each_pair's_order": {"agree": 0, "disagree": 0, "too_close_to_tell": 1}, "mean_difference": -0.225, "mean_absolute_difference_as_percent_of_the_mean_size": 64.3, "mean_absolute_difference_in_changes_between_members_as_percent_of_their_mean_size": 16.7}}}, {"quantity": "the level 0/−1 with the passivant, in eV over the valence edge of the material that each member names", "methods_and_checks": [{"for": ["50%: a vacancy of O, with Si₀.₅Ge₀.₅"], "about": "Plane-wave PAW DFT, with waves that fade out about a cutoff of 510 eV and end at 561, the one k-point (¼, ¼, ¼) and 0.01 eV of Gaussian smearing. The meta-GGA r²SCAN and the screened hybrid HSE06 each relaxed all the atoms, at a fixed lattice. The learned potential PET-MAD proposed the forms. Each defect is in its lowest held charge, and a group such as OH is whole unless a note says otherwise. A layer's band edges are calculated apart, in the same functional on a k-mesh, and lined up by the potential at its inner atoms. They are the bulk material's, and lack a thin layer's confinement, though a monolayer's are those of the lone sheet. A crystal's have r²SCAN's shift from spin–orbit coupling, which nothing else has, and a glass's lie in the tails of its bands. Against 10 measured activation energies of H₂'s reaction with dangling bonds and of the H's loss, with zero-point terms, HSE06 was 0.35 eV off on average (16% of their size). That missed our marks, but beat predicting no change between like cases. The others' mean misses were: HISS 0.36 eV (17%), r²SCAN 0.39 eV (18%). At the Si and Ge of a channel, its barriers counted from H₂ in the gas were on average 0.33 eV too low (21%), and its energies to free an H atom 0.48 eV too high (18%). Some of the measured barriers count from H₂ dissolved in the oxide, which could move that first error by 0.1 eV (6%) either way. Those are all in Si, SiGe, SiC or SiO₂, and no other material's, passivant's or step's energy was checked. r²SCAN's anharmonic X–H stretches were on average 2.6% from 12 measured ones, some of them on free surfaces. That failed our check, as it did no better between like cases than predicting no change. Against 10 measured levels of dangling bonds at Si and SiC under SiO₂, HSE06 was 0.58 eV off on average (28% of the gap). That failed our check, as it did no better between like cases than predicting no change. On Si its +1/0 levels were on average 0.31 eV too low (28%), and its 0/−1 levels 0.13 eV too high (12%). On SiC those of a C adatom over a second-layer C, which may not be the measured centre, were 2.01 eV too high (62%). Against 46 measured levels of main-group defects in bulk crystals, placed in the middle of such stacks' channels, HSE06 gave a value for 43, and was 0.13 eV off on average (7% of the gap). That missed our marks, but beat predicting no change between like cases. Against 24 measured levels of transition metals placed likewise, HSE06 was 0.18 eV off on average (13% of the gap). That passed our check. Against 9 measured levels in insulators, which are less surely assigned, HSE06 gave a value for 7, and was 0.54 eV off on average (8% of the insulator's calculated gap), mostly too low. That missed our marks, but beat predicting no change between like cases. Against 36 measured valence offsets at insulators, HSE06 was 0.73 eV off on average (36% of their size), mostly too low. That missed our marks, but beat predicting no change between like cases. HSE06's isotropic hyperfine couplings were a median of 22% from 9 measured ones. That missed our marks, but beat predicting no change between like cases. For SiO₂ on relaxed Si₀.₅Ge₀.₅(001), the HSE06 barrier for electrons from Si₀.₅Ge₀.₅ into amorphous SiO₂, as a mean over its interfaces, is 0.82 eV (27%) under one laboratory's measurement. "}, {"for": ["75%: a vacancy of O, with Si₀.₂₅Ge₀.₇₅"], "about": "Plane-wave PAW DFT, with waves that fade out about a cutoff of 510 eV and end at 561, the one k-point (¼, ¼, ¼) and 0.01 eV of Gaussian smearing. The meta-GGA r²SCAN and the screened hybrid HSE06 each relaxed all the atoms, at a fixed lattice. The learned potential PET-MAD proposed the forms. Each defect is in its lowest held charge, and a group such as OH is whole unless a note says otherwise. A layer's band edges are calculated apart, in the same functional on a k-mesh, and lined up by the potential at its inner atoms. They are the bulk material's, and lack a thin layer's confinement, though a monolayer's are those of the lone sheet. A crystal's have r²SCAN's shift from spin–orbit coupling, which nothing else has, and a glass's lie in the tails of its bands. Against 10 measured activation energies of H₂'s reaction with dangling bonds and of the H's loss, with zero-point terms, HSE06 was 0.35 eV off on average (16% of their size). That missed our marks, but beat predicting no change between like cases. The others' mean misses were: HISS 0.36 eV (17%), r²SCAN 0.39 eV (18%). At the Si and Ge of a channel, its barriers counted from H₂ in the gas were on average 0.33 eV too low (21%), and its energies to free an H atom 0.48 eV too high (18%). Some of the measured barriers count from H₂ dissolved in the oxide, which could move that first error by 0.1 eV (6%) either way. Those are all in Si, SiGe, SiC or SiO₂, and no other material's, passivant's or step's energy was checked. r²SCAN's anharmonic X–H stretches were on average 2.6% from 12 measured ones, some of them on free surfaces. That failed our check, as it did no better between like cases than predicting no change. Against 10 measured levels of dangling bonds at Si and SiC under SiO₂, HSE06 was 0.58 eV off on average (28% of the gap). That failed our check, as it did no better between like cases than predicting no change. On Si its +1/0 levels were on average 0.31 eV too low (28%), and its 0/−1 levels 0.13 eV too high (12%). On SiC those of a C adatom over a second-layer C, which may not be the measured centre, were 2.01 eV too high (62%). Against 46 measured levels of main-group defects in bulk crystals, placed in the middle of such stacks' channels, HSE06 gave a value for 43, and was 0.13 eV off on average (7% of the gap). That missed our marks, but beat predicting no change between like cases. Against 24 measured levels of transition metals placed likewise, HSE06 was 0.18 eV off on average (13% of the gap). That passed our check. Against 9 measured levels in insulators, which are less surely assigned, HSE06 gave a value for 7, and was 0.54 eV off on average (8% of the insulator's calculated gap), mostly too low. That missed our marks, but beat predicting no change between like cases. Against 36 measured valence offsets at insulators, HSE06 was 0.73 eV off on average (36% of their size), mostly too low. That missed our marks, but beat predicting no change between like cases. HSE06's isotropic hyperfine couplings were a median of 22% from 9 measured ones. That missed our marks, but beat predicting no change between like cases. For SiO₂ on relaxed Si₀.₂₅Ge₀.₇₅(001), the HSE06 barrier for electrons from Si₀.₂₅Ge₀.₇₅ into amorphous SiO₂, as a mean over its interfaces, is 0.81 eV (26%) under one laboratory's measurement. On SiO₂ on relaxed Si₀.₂₅Ge₀.₇₅(001): The alloy's order has two planes of pure Ge and two of half Ge in turn, which a trend with depth will follow."}], "members": [{"member": "50%: a vacancy of O, with Si₀.₅Ge₀.₅", "note": "In HSE06 these two charges are never the lowest together.", "HSE06": 0.17, "HISS": 0.48, "TASK": -0.08, "r²SCAN": -0.06}, {"member": "75%: a vacancy of O, with Si₀.₂₅Ge₀.₇₅", "note": "In HSE06 these two charges are never the lowest together. With the passivant: In charge 0 the atoms ended in different forms in HSE06 and r²SCAN, so part of their difference is one of structure.", "HSE06": 0.1, "HISS": 0.43, "TASK": -0.11, "r²SCAN": -0.13}], "agreement": {"margin": 0.05, "HISS against HSE06": {"on_each_member's_sign": {"agree": 2, "disagree": 0}, "on_each_pair's_order": {"agree": 0, "disagree": 0, "too_close_to_tell": 1}, "mean_difference": 0.32, "mean_absolute_difference_as_percent_of_the_mean_size": 237.0, "mean_absolute_difference_in_changes_between_members_as_percent_of_their_mean_size": 28.6}, "TASK against HSE06": {"on_each_member's_sign": {"agree": 0, "disagree": 2}, "on_each_pair's_order": {"agree": 0, "disagree": 0, "too_close_to_tell": 1}, "mean_difference": -0.23, "mean_absolute_difference_as_percent_of_the_mean_size": 170.4, "mean_absolute_difference_in_changes_between_members_as_percent_of_their_mean_size": 57.1}, "r²SCAN against HSE06": {"on_each_member's_sign": {"agree": 0, "disagree": 2}, "on_each_pair's_order": {"agree": 1, "disagree": 0}, "mean_difference": -0.23, "mean_absolute_difference_as_percent_of_the_mean_size": 170.4, "mean_absolute_difference_in_changes_between_members_as_percent_of_their_mean_size": 0.0}}}]}